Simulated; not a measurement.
{"formula": "YNi2Al3", "space_group": "Cmcm", "property": "optical response and colour of a metal", "method": {"name": "r²SCAN", "program": "dft", "known_error": "In our tests on 21 metals, its reflectance near 633 nm missed the measured one by 4 percentage points in the median, but by 19 to 28 in copper, TiN and AuAl₂, and in an earlier test by 38 in VN."}, "notes": ["The spectrum is that of independent particles, without local fields or spin–orbit coupling. The free electrons' damping isn't calculated, but taken as 0.1 eV. The transitions between bands are smeared by 0.1 eV, and their lifetimes, which would smooth peaks and dips, are left out.", "A reflectance is a flat surface's at normal incidence, and the colour is that of its mirror reflection in daylight. They and ε are means over polarisations. The film is free-standing and has that mean ε, and the sunlight is AM1.5G. The sphere is far smaller than the wavelength, and a value for a range is a mean over photon energy. The dip is the lowest clear local minimum from 390 to 750 nm, and its place is only rough.", "The lowest plasmon is taken as the first energy at which ε₁ rises through zero with an ε₂ under 2, or under 5 if that zero is sharp. The strongest peak of energy loss can lie far higher. Over 8 eV ε₁ often grazes zero, so the plasmon can be many eV wide, and another zero could have counted. Its energy hasn't been tested against measurement."], "caution": "The crystal's structure or ground state is in some doubt; see the notes after the results.", "values": {"unscreened_plasma_energy_of_free_electrons_eV": 3.74, "least_unscreened_plasma_energy_over_polarisations_eV": 3.15, "polarisation_of_plasmon_and_onset": "along a", "lowest_plasmon_eV": 15.45, "interband_onset_eV": null, "reflectance_percent": {"450 nm": 47, "550 nm": 45, "633 nm": 47, "650 nm": 47}, "permittivity_at_633_nm": {"ε1": 2.6, "ε2": 14}, "dip_in_reflectance": {"wavelength_nm": 550, "reflectance_percent": 45}, "interband_ε2": {"0.5 eV": 50, "0.75 eV": 37, "1 eV": 24, "1.25 eV": 23, "1.5 eV": 22, "2 eV": 14, "3 eV": 14, "5 eV": 9.7}, "colour_CIELAB": {"L*": 73, "a*": 1, "b*": -1, "C*": 2}, "sunlight_absorbed_by_an_opaque_piece_percent": 47, "daylight_through_a_10_nm_film_percent": 30, "width_of_hyperbolic_range_eV": 0.0, "absorption_of_a_small_sphere_in_water_um2_per_um3": {"400 to 700 nm": 15, "700 to 1350 nm": 6.4}, "mean_interband_ε2_from_800_to_2500_nm": 30}, "structure": {"cell": {"a": 9.688, "b": 7.781, "c": 5.077}, "sites": [["Y", "4c", 0, 0.1562, 0.25], ["Ni", "8e", 0.2925, 0, 0], ["Al", "4c", 0, 0.5495, 0.25], ["Al", "8g", 0.1911, 0.7789, 0.25]], "relaxed_in": "r²SCAN", "starting_structure": "a calculated one from the Alexandria database"}, "ground_state": {"method": "r²SCAN", "program": "dft", "energy_above_hull_meV_per_atom": 45, "magnetic_order": "none"}, "notes_on_the_results": {"notes": ["The free electrons' plasma energy is 3.74 eV (4.1 along a, 3.9 along b and 3.2 along c). The plasmon is given for light polarised along a, where the crystal conducts best. That polarisation's ε₁ first rises through zero at 1.31 eV, but with an ε₂ of 21 that is too damped to count as a plasmon. The lowest zero that is sharp, or has little loss, is the plasmon at 15.45 eV.", "For light polarised along a, the ε₂ of the transitions between bands is already over 1 at 0.3 eV, the lowest energy that is looked at, so no onset is given. A clear window, in which it stays under 1 just above the plasmon, is looked for only where the plasmon lies under 5 eV.", "At 633 nm, by axis, ε is −2.5 + 18i along a, 0.07 + 13i along b and 10 + 11i along c. Depending on the polarisation, it reflects 54% along a, 46% along b and 39% along c, a contrast of 16 points by the unrounded values.", "The absorption of a small sphere of it in water has no strong, clear peak between 0.5 and 5 eV, but rises to 55 μm² per μm³ by 5 eV. The sphere's plasmon needs ε₁ near −3.5 and a small ε₂.", "From 0.70 eV to 1.59 eV, ε₁ is negative for one polarisation and positive for another, and that is the widest of several such stretches. But to count as hyperbolic it has to be larger in size than ε₂ in both, and no such range is 0.05 eV wide. Within that stretch it comes nearest at 1.10 eV, where ε is −8.9 + 23i along a, −3.9 + 23i along b and 7.6 + 19i along c.", "The remaining notes are on the crystal's structure and ground state.", "The crystal lies 45 meV per atom above another structure of this formula, one from the Materials Project in space group P6/mmm."]}, "run_times": {"this_property": ["r²SCAN single point with independent-particle optics (12 atoms, 288 k-points, 144-point k-mesh for the optics, 146 bands, k·p interpolation between the k-points): 1.7 min on 4 vCPUs (Intel Xeon)."]}}